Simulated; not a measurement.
{"formula": "Y4As3", "space_group": "R-3m", "property": "one free layer's structure and bands, and the energy to peel it off the crystal", "method": {"name": "r²SCAN+rVV10", "program": "dft", "known_error": "Layers with moments or a Hubbard U are all but untested against measurement, and in our tests of r²SCAN+rVV10 on others its exfoliation energies lay within the wide scatter of measurements for three crystals and 35% under the one measurement for a fourth, and of gapless layers only graphene has been compared, whose work function it put 0.3 eV too low."}, "notes": ["The layer's values leave out spin–orbit coupling.", "The free layer keeps the order of spins that it has within the crystal, and no other was tried.", "r²SCAN can give a metal moments that the real one lacks, so the layer's may be false, and so may the bands that it has with them.", "The layer was relaxed with about 14 Å of vacuum between its images, keeping its symmetry, and wasn't tested for distortions or unstable vibrations. Its cell is converged to about 0.3% by its stress, with any steps made between relaxations in fixed cells.", "The space group and the ground state are the bulk crystal's, as are the sizes of the errors in the later notes, though their warnings about the method hold for the layer too."], "caution": "Some of these results are doubtful; see the notes after them.", "structure": {"free_layer": {"layer_group_in_its_standard_setting": "p-3m1", "cell": {"a": 4.064, "b": 4.064, "gamma": 120.0}, "columns": ["element", "x", "y", "height_Å", "moment_within_its_sphere_μB"], "atoms": [["Y", 0.0, 0.0, -4.885, -0.21], ["Y", 0.3333, 0.6667, -1.627, -0.03], ["Y", 0.6667, 0.3333, 1.627, 0.03], ["Y", 0.0, 0.0, 4.885, 0.21], ["As", 0.6667, 0.3333, -3.381, -0.01], ["As", 0.0, 0.0, 0.0, 0.0], ["As", 0.3333, 0.6667, 3.381, 0.01]], "relaxed_in": "r²SCAN+rVV10"}, "bulk_crystal": {"cell": {"a": 4.064, "c": 39.206}, "sites": [["Y", "6c", 0, 0, 0.1265], ["Y", "6c", 0, 0, 0.2913], ["As", "3a", 0, 0, 0], ["As", "6c", 0, 0, 0.4196]], "relaxed_in": "r²SCAN+rVV10", "starting_structure": "a calculated one from the Open Quantum Materials Database"}}, "values": {"exfoliation_energy_meV_per_Å2": 112.9, "exfoliation_energy_meV_per_atom": 231, "layer_band_gap_eV": 0.0, "layer_states_at_fermi_level_per_eV_per_atom": 0.29, "layer_work_function_eV": 3.35, "layer_magnetic_order": "antiferromagnetic", "layer_thickness_between_outermost_nuclei_Å": 9.77, "layer_strain_when_freed_percent": 0.0, "layer_spacing_in_the_crystal_Å": 13.07, "shortest_contact_between_layers_Å": 3.93}, "ground_state": {"method": "r²SCAN+rVV10", "program": "dft", "energy_above_hull_meV_per_atom": 51, "magnetic_order": "antiferromagnetic"}, "notes_on_the_results": {"notes": ["The shortest contact between the crystal's layers is Y–Y, which may be partly a chemical bond, unlike those in the van der Waals crystals of our tests.", "The remaining notes are on the crystal's structure and ground state.", "Only some starts reach its moments, and DFT often gives such a metal moments that the real one lacks, so this one's may not be real."]}, "run_times": {"this_property": ["r²SCAN+rVV10 single point, 7 runs (7 atoms, spin-polarised): from 11 s (196 k-points, cell with vacuum) to 98 s (980 k-points) on 16 vCPUs, summing to 7.3 min.", "r²SCAN+rVV10 relaxation in a fixed cell, 2 runs (7 atoms, 196 k-points, spin-polarised, cell with vacuum): 14 s (5 steps) and 19 s (4 steps) on 16 vCPUs (AMD EPYC).", "r²SCAN+rVV10 single point with band energies (7 atoms, 196 k-points, bands at 104 k-points, spin-polarised, cell with vacuum): 31 s on 16 vCPUs (Intel Xeon).", "Together these used 2.2 vCPU-hours."]}}